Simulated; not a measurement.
{"formula": "Ca2ScHfSb4", "space_group": "P2/m", "property": "relaxed structure and formation energy", "method": {"name": "r²SCAN+rVV10", "program": "dft"}, "notes": ["A learned potential took the relaxation's first steps, and DFT finished it. No distortion of lower symmetry was looked for, except any that an order of spins or orbitals brings, so the crystal may be unstable against one.", "The values with spin–orbit coupling rest on a further run, with no atom moved. All the others leave it out.", "The hull is built from a list of measured and predicted phases of these elements, in the same method. Most of those were relaxed by a learned potential and then loosely by DFT, which in a few left the potential's cell as it was.", "In our tests the cohesive energies of 22 transition metals missed by 0.4 eV per atom on average, and a compound carries its elements' errors in proportion.", "The states at the Fermi level are averaged over about 0.1 eV.", "A label such as Ca1 counts that element's sites, in the structure's order.", "Our list of phases has no other structure of this formula, so none was compared."], "values": {"formation_energy_eV_per_atom": -0.991, "energy_above_hull_meV_per_atom": 19, "cohesive_energy_eV_per_atom": 4.31, "band_gap_eV": 0.0, "states_at_fermi_level_per_eV_per_atom": 0.26, "unenhanced_sommerfeld_coefficient_mJ_per_K2_per_mol_of_atoms": 0.61, "density_g_per_cm3": 5.87, "volume_Å3_per_atom": 27.95, "magnetic_order": "none", "formation_energy_with_spin_orbit_eV_per_atom": -0.998, "band_gap_with_spin_orbit_eV": 0.0, "states_at_fermi_level_with_spin_orbit_per_eV_per_atom": 0.26, "dimensions_of_bonding": 3, "is_polar": false, "nearest_neighbours_Å": {"Hf–Sb": 2.91, "Sc–Sb": 2.94, "Ca–Sb": 3.14}, "neighbours": {"Ca1": "6 Sb (4 at 3.16 and 2 at 3.17 Å) [octahedron, angles 84 to 96°]", "Ca2": "6 Sb at 3.14 Å [octahedron, angles 84 to 96°]", "Sc": "6 Sb at 2.94 Å [octahedron]", "Hf": "6 Sb (2 at 2.91 and 4 at 2.92 Å) [octahedron]", "Sb1": "1 Hf at 2.91 Å, 2 Sc at 2.94 Å and 3 Ca (2 at 3.14 and 1 at 3.17 Å)", "Sb2": "2 Hf at 2.92 Å, 1 Sc at 2.94 Å and 3 Ca (1 at 3.14 and 2 at 3.16 Å)"}, "lowest_mixture_of_other_formulas": [{"formula": "CaHfSb2", "space_group": "R-3m", "share_of_atoms": 0.5, "formation_energy_eV_per_atom": -0.911, "structure_is_from": "Alexandria"}, {"formula": "CaSb", "space_group": "P-62m", "share_of_atoms": 0.25, "formation_energy_eV_per_atom": -1.09, "structure_is_by_analogy": true}, {"formula": "ScSb", "space_group": "Fm-3m", "share_of_atoms": 0.25, "formation_energy_eV_per_atom": -1.13, "structure_is_from": "the Materials Project"}], "energy_above_that_mixture_meV_per_atom": 19}, "structure": {"cell": {"a": 7.309, "b": 4.216, "c": 7.651, "beta": 108.48}, "sites": [["Ca", "1a", 0, 0, 0], ["Ca", "1e", 0.5, 0.5, 0], ["Sc", "1f", 0, 0.5, 0.5], ["Hf", "1g", 0.5, 0, 0.5], ["Sb", "2m", 0.2443, 0, 0.7244], ["Sb", "2n", 0.2614, 0.5, 0.2762]], "relaxed_in": "r²SCAN+rVV10", "before_relaxation": {"source": "a calculated one from the Alexandria database", "space_group": "P2/m", "cell": {"a": 7.335, "b": 4.224, "c": 7.756, "beta": 108.24}, "sites": [["Ca", "1a", 0, 0, 0], ["Ca", "1e", 0.5, 0.5, 0], ["Sc", "1f", 0, 0.5, 0.5], ["Hf", "1g", 0.5, 0, 0.5], ["Sb", "2m", 0.2442, 0, 0.7241], ["Sb", "2n", 0.2616, 0.5, 0.2765]]}}, "notes_on_the_results": {"notes": ["The formation energy is relative to fcc Ca, hcp Sc (ferromagnetic in r²SCAN+rVV10, unlike the real metal; the moments lower that metal by about 40 meV per Sc atom), hcp Hf and rhombohedral Sb.", "No moments survive from a start with parallel spins."], "on_the_method": {"known_error": "On compounds with a large volume per atom in our tests, it missed measured formation enthalpies by 0.06 eV per atom and volumes by 1.7% on average. Its competing phases and elements may have used any of our builds. Put on one zero, their energies agreed within 0.13 meV per atom in nine of ten, but about one magnetic run in fifty ended in another state."}}, "run_times": {"relaxation_and_ground_state": ["The learned potential PET-MAD, first guess at the structure, which DFT may not use (8 atoms): 17 s on 4 vCPUs (AMD EPYC).", "r²SCAN+rVV10 single point, 2 runs (8 atoms): 11 s (144 k-points, light settings) and 19 s (48 k-points, spin-polarised) on 4 vCPUs (AMD EPYC).", "r²SCAN+rVV10 single point, 2 runs (8 atoms): 7 s (144 k-points, spin-polarised, light settings) and 11 s (384 k-points) on 16 vCPUs (AMD EPYC).", "r²SCAN+rVV10 relaxation (8 atoms, 168 k-points, 4 steps): 14 s on 16 vCPUs (AMD EPYC).", "r²SCAN+rVV10 single point with band energies (8 atoms, 200 k-points, bands at 311 k-points): 15 s on 16 vCPUs (AMD EPYC).", "r²SCAN+rVV10 single point with density of states (8 atoms, 80 k-points, 640-point k-mesh for the density of states): 9 s on 16 vCPUs (AMD EPYC).", "r²SCAN+rVV10+SOC single point with density of states (8 atoms, 80 k-points, 640-point k-mesh for the density of states): 36 s on 16 vCPUs (AMD EPYC).", "Together these used 28 vCPU-minutes."]}}